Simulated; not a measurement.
{"formula": "LaYTe3", "space_group": "Cmcm", "property": "point defect", "of": {"defect": "F on Te's site", "site": ["Te", "8f", 0, 0.3549, 0.562]}, "method": {"name": "HSE06 supercell at one k-point, with the atoms held where r²SCAN+rVV10 left them after a search in PBEsol, and corrected for its size", "program": "VASP 6.6.1, with our DFT code for the band gap and the permittivities, and pydefect 0.10.1 for the correction"}, "notes": ["Charges from +1 to −1 were calculated, in a supercell of 50 atoms whose images lie 10.9 Å apart. There, at one mean-value k-point, away from Γ, VASP relaxed eleven defect structures with PBEsol, and then, with r²SCAN+rVV10, the best at each charge that the defect held. A relaxation stops, often at its first step in the second functional, once it is predicted to gain under 4 meV more in the first or 8 meV in the second, and that gain is counted. One that runs out of steps may have up to 50 meV left. The size correction (after Kumagai and Oba) uses a static permittivity of 17 to 20 by axis. Of two sites it is on the one that is lowest at a charge of +1, by 0.07 eV in PBEsol. Its other charges were started only there, and on another site its levels may differ.", "Only the nearest neighbours are listed, so longer bonds may be left out.", "A shallow level's depth isn't the hybrid's own, since the model takes its mass and permittivity from the study in r²SCAN.", "The remaining notes are on the crystal's structure and ground state.", "With spin–orbit coupling a gap in r²SCAN+rVV10 is usually too narrow, so it needn't be nearer the real one than the gap without."], "caution": "Some of these results are doubtful; see the notes after them.", "values": {"host_band_gap_eV": 0.57, "stable_charges": [1, 0], "transition_levels": [{"charges": "+1/0", "above_valence_band_eV": 0.55, "below_conduction_band_eV": 0.02, "kind": "shallow donor"}]}, "structure": {"cell": {"a": 4.362, "b": 14.216, "c": 10.85}, "sites": [["La", "4c", 0, 0.25, 0.25], ["Y", "4a", 0, 0, 0], ["Te", "4c", 0, 0.9134, 0.25], ["Te", "8f", 0, 0.3549, 0.562]], "relaxed_in": "r²SCAN+rVV10", "starting_structure": "a calculated one from the Alexandria database"}, "ground_state": {"method": "r²SCAN+rVV10", "program": "our DFT code", "energy_above_hull_meV_per_atom": 5, "magnetic_order": "none"}, "notes_on_the_results": {"notes": ["VASP then ran HSE06 on two of the defect's structures and on the perfect cell, with the atoms held. Those are the states that were stable in r²SCAN or might become so, and the hybrid hasn't tested any other charge. The valence-band top is the perfect cell's highest level, moved by r²SCAN's step from its k-point to the true top, and the gap of 0.6 eV is HSE06's by our DFT code. These values leave out spin–orbit coupling, which narrows the ground state's gap by 0.17 eV.", "As the Fermi level rises through the gap, the defect's charge goes from +1 to 0. (+1/0) is shallow: no deeper state of its electron was found, and a hydrogen-like model with a calculated band mass of 0.58 free-electron masses binds it by roughly 0.022 eV. No negative state was found to be stable in the gap.", "Counting from the valence-band top, the study from r²SCAN+rVV10's energies, in the same gap, has (+1/0) shallow, about 0.022 eV from the conduction-band bottom by a hydrogen-like model.", "At a charge of +1, it has 2 Y at 2.21 Å, where Te had 2 Y at 3.08 Å and 3 La at 3.34 to 3.70 Å (of which 3 La are now 4.32 to 4.36 Å away), and lies 1.2 Å off the site.", "In HSE06 some of the charge is in a band at a charge of 0, so that state is left out.", "Much of the conduction-band bottom lies on La, whose 4f levels r²SCAN+rVV10 misplaces, so the defect's levels are less sure than usual. At a charge of −1 the extra electrons spread widely from each of the search's usual starting structures that settled in PBEsol, whose conduction band lies too low. So four distorted starting structures were relaxed again at a k-point where that band lies 0.50 eV higher. None gave a settled structure with those electrons localised in the gap. A DX centre isn't ruled out.", "These further numbers aren't settled. A state at a charge of 0 isn't counted, since some of the charge is in a band. If it is counted, then by HSE06's own states, at +1 and 0, (+1/0) lies 0.21 eV inside the conduction band. The energy of so spread an electron depends on the cell. At its one k-point, the perfect crystal's lowest empty level lies 0.34 eV above the conduction-band bottom, and the electron gains up to 0.08 eV by exchange with itself.", "The remaining notes are on the crystal's structure and ground state.", "In r²SCAN+rVV10, a gap as narrow as this crystal's is often half the real one, or less."], "on_the_method": {"known_error": "Twenty donors' levels were 0.13 eV from measured ones on average, but the eight deeper than 0.1 eV were 0.3 off and the worst 1.2."}}, "run_times": {"this_property": ["Our DFT code, r²SCAN single point, 2 runs (10 atoms): 12 s (48 k-points) and 18 s (108 k-points) on 4 vCPUs (AMD EPYC).", "Our DFT code, r²SCAN single point with band energies (10 atoms, 80 k-points, bands at 102 k-points): 14 s on 16 vCPUs (AMD EPYC).", "Our DFT code, r²SCAN single point with band energies (10 atoms, 80 k-points, bands at 19 k-points): 16 s on 4 vCPUs (AMD EPYC).", "Our DFT code, HSE06 single point with band energies (10 atoms, 48 k-points, bands at 1 k-point): 4.0 min on 16 vCPUs (AMD EPYC).", "Our DFT code, r²SCAN single point with band energies (10 atoms, 81 k-points, bands at 4 k-points): 12 s on 4 vCPUs (AMD EPYC).", "Our DFT code, r²SCAN DFPT Γ-point phonons, permittivity and Born charges with their ground state (10 atoms, 108 k-points, further k-points of its own for the field's response): 1.9 min on 16 vCPUs (AMD EPYC).", "pydefect, finite-size charge corrections, 11 runs: 2 to 3 s each on 4 vCPUs, summing to 27 s.", "Its runs, timed or not, include those on the perfect crystal, and the semilocal search for the defect's structures."]}}